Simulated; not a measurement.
{"material": "amorphous Zr₀.₈Be₀.₂O₁.₈ on GaN", "family": "amorphous insulators on GaN and silicon carbide", "design": {"channel": "GaN", "host": "Zr", "guest": "Be", "share": 0.2, "nitrogen": 0}, "what": "one periodic stack of amorphous Zr₀.₈Be₀.₂O₁.₈ and GaN(0001), with two interfaces", "formula": "Be8Ga120Zr32H18N120O81", "method": "Quenched from the melt with the learned potential PET-MAD, and partly relaxed in r²SCAN with the channel's inner planes held. The barriers use this stack's line-up, HSE06 edges for the channel, and dielectric-dependent PBE0 edges for the vibrating glass. The channel is two mirrored halves, whose backs are capped with hydrogen and face each other across a gap.", "check_against_measurements": {"summary": "Barriers for holes were compared with 18 photoemission values from three groups, mostly of simple oxides on GaN. A change of insulator within one group's values was 0.63 eV off, against 1.03 eV for predicting no change, but among the metal oxides alone it was hardly better than predicting no change. Barriers for electrons failed the same check (1.6 eV off, no better than no change), and oxynitrides, the interface's own dipole and the other properties are unchecked.", "properties": {"barrier for holes": {"bar": "missed, with an error in a change of 0.63 eV, where 0.5 was allowed and predicting no change gives 1.03", "least_change_taken_as_resolved": "0.65 eV"}}, "failed": {"barrier for electrons": "an error in a change of 1.63 eV, against a bar of 0.50 and 1.60 for predicting no change"}}, "known_limit": "Against 12 measured cases on GaN and SiC, ten of this method's conduction edges were within about 0.8 eV, as often high as low. MgO's was about 3 eV too low, and that of an oxide of Al and Ti 1.5 eV too high. So a change in the barrier for electrons between insulators was no better than predicting none.", "caveats": ["By our own rule, a cell is partly crystallised if its cations' strongest Bragg peak is over half a perfect crystal's. Glassy ones have 0.15 to 0.4 of it, and some lie between.", "The hybrid's gaps of these glasses can miss those of real films by about 2 eV either way. Silica's is 9.9 eV against a measured 8.9 (Afanas'ev and Stesmans, 2000), and MgO's barriers on GaN are 2.3 eV for holes and 0.1 for electrons, against a measured 1.2 and 2.8 (Supardan and colleagues, 2019)."], "against_photoemission": "This very pair wasn't compared. In the check's ZrO₂ on GaN, the insulator's conduction edge over the channel's valence edge is 0.32 eV below one group's measured value, and the barrier for holes is 0.75 eV above one group's measured value. This design may miss by another amount.", "quench_ps": 13.8, "partly_crystallised": false, "strongest_bragg_peak_of_the_cations": 0.251, "barriers_ev": {"electrons": 1.499, "holes": 0.983}, "r2scan_gap_at_one_k_point_ev": 2.411, "largest_force_left_ev_angstrom": 0.085, "structure_from_learned_potential": {"lattice_angstrom": [[9.567, 5.524, 0.0], [-9.567, 5.524, 0.0], [0.0, 0.0, 44.597]], "sites_fractional": [["Ga", 0.0042, 0.4936, 0.6301], ["Ga", 0.1638, 0.8281, 0.629], ["Ga", 0.0015, 0.0018, 0.6278], ["Ga", 0.1703, 0.3339, 0.629], ["Ga", 0.3383, 0.6692, 0.6286], ["Ga", 0.3374, 0.1684, 0.6298], ["Ga", 0.5039, 0.5, 0.6303], ["Ga", 0.6721, 0.8315, 0.6293], ["Ga", 0.4995, 0.9963, 0.6278], ["Ga", 0.6673, 0.3294, 0.628], ["Ga", 0.8329, 0.6623, 0.6277], ["Ga", 0.8265, 0.161, 0.6292], ["N", 0.1688, 0.6625, 0.6146], ["N", 0.3311, 0.9981, 0.6156], ["N", 0.171, 0.1678, 0.6148], ["N", 0.3373, 0.5009, 0.6153], ["N", 0.5057, 0.8324, 0.6143], ["N", 0.5021, 0.3347, 0.6149], ["N", 0.6669, 0.6636, 0.6143], ["N", 0.8342, 0.9996, 0.6142], ["N", 0.6647, 0.1631, 0.6133], ["N", 0.8374, 0.4956, 0.6149], ["N", 0.9985, 0.833, 0.6147], ["N", 0.9987, 0.3255, 0.6154], ["Ga", 0.1667, 0.6657, 0.571], ["Ga", 0.3329, 1.0, 0.5713], ["Ga", 0.1676, 0.1672, 0.571], ["Ga", 0.3343, 0.5003, 0.5712], ["Ga", 0.5011, 0.8331, 0.5708], ["Ga", 0.5001, 0.3338, 0.5711], ["Ga", 0.6662, 0.6662, 0.5709], ["Ga", 0.8332, 0.0001, 0.5708], ["Ga", 0.6667, 0.1662, 0.5704], ["Ga", 0.8341, 0.4991, 0.5711], ["Ga", 0.9998, 0.8334, 0.5709], ["Ga", 0.9996, 0.3321, 0.5714], ["N", 0.0, 0.5, 0.5566], ["N", 0.1667, 0.8333, 0.5566], ["N", 0.0, 0.0, 0.5566], ["N", 0.1667, 0.3333, 0.5566], ["N", 0.3333, 0.6667, 0.5566], ["N", 0.3333, 0.1667, 0.5566], ["N", 0.5, 0.5, 0.5566], ["N", 0.6667, 0.8333, 0.5566], ["N", 0.5, 0.0, 0.5566], ["N", 0.6667, 0.3333, 0.5566], ["N", 0.8333, 0.6667, 0.5566], ["N", 0.8333, 0.1667, 0.5566], ["Ga", 0.0, 0.5, 0.5127], ["Ga", 0.1667, 0.8333, 0.5127], ["Ga", 0.0, 0.0, 0.5127], ["Ga", 0.1667, 0.3333, 0.5127], ["Ga", 0.3333, 0.6667, 0.5127], ["Ga", 0.3333, 0.1667, 0.5127], ["Ga", 0.5, 0.5, 0.5127], ["Ga", 0.6667, 0.8333, 0.5127], ["Ga", 0.5, 0.0, 0.5127], ["Ga", 0.6667, 0.3333, 0.5127], ["Ga", 0.8333, 0.6667, 0.5127], ["Ga", 0.8333, 0.1667, 0.5127], ["N", 0.1667, 0.6667, 0.4983], ["N", 0.3333, 1.0, 0.4983], ["N", 0.1667, 0.1667, 0.4983], ["N", 0.3333, 0.5, 0.4983], ["N", 0.5, 0.8333, 0.4983], ["N", 0.5, 0.3333, 0.4983], ["N", 0.6667, 0.6667, 0.4983], ["N", 0.8333, 1.0, 0.4983], ["N", 0.6667, 0.1667, 0.4983], ["N", 0.8333, 0.5, 0.4983], ["N", 0.0, 0.8333, 0.4983], ["N", 1.0, 0.3333, 0.4983], ["Ga", 0.1667, 0.6667, 0.4544], ["Ga", 0.3333, 1.0, 0.4544], ["Ga", 0.1667, 0.1667, 0.4544], ["Ga", 0.3333, 0.5, 0.4544], ["Ga", 0.5, 0.8333, 0.4544], ["Ga", 0.5, 0.3333, 0.4544], ["Ga", 0.6667, 0.6667, 0.4544], ["Ga", 0.8333, 1.0, 0.4544], ["Ga", 0.6667, 0.1667, 0.4544], ["Ga", 0.8333, 0.5, 0.4544], ["Ga", 0.0, 0.8333, 0.4544], ["Ga", 1.0, 0.3333, 0.4544], ["N", 0.0, 0.5, 0.4401], ["N", 0.1667, 0.8333, 0.4401], ["N", 0.0, 0.0, 0.4401], ["N", 0.1667, 0.3333, 0.4401], ["N", 0.3333, 0.6667, 0.4401], ["N", 0.3333, 0.1667, 0.4401], ["N", 0.5, 0.5, 0.4401], ["N", 0.6667, 0.8333, 0.4401], ["N", 0.5, 0.0, 0.4401], ["N", 0.6667, 0.3333, 0.4401], ["N", 0.8333, 0.6667, 0.4401], ["N", 0.8333, 0.1667, 0.4401], ["Ga", 0.0, 0.5, 0.3962], ["Ga", 0.1667, 0.8333, 0.3962], ["Ga", 0.0, 0.0, 0.3962], ["Ga", 0.1667, 0.3333, 0.3962], ["Ga", 0.3333, 0.6667, 0.3962], ["Ga", 0.3333, 0.1667, 0.3962], ["Ga", 0.5, 0.5, 0.3962], ["Ga", 0.6667, 0.8333, 0.3962], ["Ga", 0.5, 0.0, 0.3962], ["Ga", 0.6667, 0.3333, 0.3962], ["Ga", 0.8333, 0.6667, 0.3962], ["Ga", 0.8333, 0.1667, 0.3962], ["N", 0.1667, 0.6667, 0.3818], ["N", 0.3333, 1.0, 0.3818], ["N", 0.1667, 0.1667, 0.3818], ["N", 0.3333, 0.5, 0.3818], ["N", 0.5, 0.8333, 0.3818], ["N", 0.5, 0.3333, 0.3818], ["N", 0.6667, 0.6667, 0.3818], ["N", 0.8333, 1.0, 0.3818], ["N", 0.6667, 0.1667, 0.3818], ["N", 0.8333, 0.5, 0.3818], ["N", 0.0, 0.8333, 0.3818], ["N", 1.0, 0.3333, 0.3818], ["H", 0.3333, 1.0, 0.359], ["H", 0.1667, 0.1667, 0.359], ["H", 0.3333, 0.5, 0.359], ["H", 0.5, 0.8333, 0.359], ["H", 0.6667, 0.6667, 0.359], ["H", 0.6667, 0.1667, 0.359], ["H", 0.8333, 0.5, 0.359], ["H", 0.0, 0.8333, 0.359], ["H", 1.0, 0.3333, 0.359], ["Ga", 0.0034, 0.5028, 0.0002], ["Ga", 0.1656, 0.8374, 0.999], ["Ga", 0.9992, 0.0041, 0.9992], ["Ga", 0.1658, 0.3342, 0.999], ["Ga", 0.3342, 0.6683, 0.0021], ["Ga", 0.3358, 0.1716, 0.9981], ["Ga", 0.5023, 0.5012, 0.9967], ["Ga", 0.6658, 0.8333, 0.004], ["Ga", 0.4969, 0.9926, 0.0015], ["Ga", 0.6616, 0.335, 0.9994], ["Ga", 0.8319, 0.6688, 0.9992], ["Ga", 0.8364, 0.1712, 0.0044], ["N", 0.1675, 0.6722, 0.0146], ["N", 0.3337, 0.0029, 0.0131], ["N", 0.168, 0.169, 0.0136], ["N", 0.335, 0.4992, 0.0132], ["N", 0.4982, 0.8318, 0.0171], ["N", 0.4979, 0.3355, 0.0142], ["N", 0.6659, 0.6637, 0.0147], ["N", 0.8344, 0.0019, 0.0154], ["N", 0.6631, 0.1667, 0.0141], ["N", 0.8329, 0.5002, 0.0129], ["N", 0.9978, 0.836, 0.0138], ["N", 0.0042, 0.3391, 0.0157], ["Ga", 0.167, 0.668, 0.0583], ["Ga", 0.333, 0.0006, 0.0576], ["Ga", 0.1673, 0.1672, 0.0576], ["Ga", 0.3343, 0.4993, 0.0575], ["Ga", 0.4995, 0.8331, 0.0597], ["Ga", 0.4993, 0.3338, 0.0577], ["Ga", 0.6662, 0.6646, 0.0582], ["Ga", 0.8343, 0.0, 0.059], ["Ga", 0.6654, 0.1669, 0.0583], ["Ga", 0.8333, 0.5, 0.0575], ["Ga", 0.9995, 0.8337, 0.0577], ["Ga", 0.002, 0.3352, 0.0589], ["N", 0.0, 0.5, 0.0726], ["N", 0.1667, 0.8333, 0.0726], ["N", 0.0, 0.0, 0.0726], ["N", 0.1667, 0.3333, 0.0726], ["N", 0.3333, 0.6667, 0.0726], ["N", 0.3333, 0.1667, 0.0726], ["N", 0.5, 0.5, 0.0726], ["N", 0.6667, 0.8333, 0.0726], ["N", 0.5, 0.0, 0.0726], ["N", 0.6667, 0.3333, 0.0726], ["N", 0.8333, 0.6667, 0.0726], ["N", 0.8333, 0.1667, 0.0726], ["Ga", 0.0, 0.5, 0.1165], ["Ga", 0.1667, 0.8333, 0.1165], ["Ga", 0.0, 0.0, 0.1165], ["Ga", 0.1667, 0.3333, 0.1165], ["Ga", 0.3333, 0.6667, 0.1165], ["Ga", 0.3333, 0.1667, 0.1165], ["Ga", 0.5, 0.5, 0.1165], ["Ga", 0.6667, 0.8333, 0.1165], ["Ga", 0.5, 0.0, 0.1165], ["Ga", 0.6667, 0.3333, 0.1165], ["Ga", 0.8333, 0.6667, 0.1165], ["Ga", 0.8333, 0.1667, 0.1165], ["N", 0.1667, 0.6667, 0.1308], ["N", 0.3333, 1.0, 0.1308], ["N", 0.1667, 0.1667, 0.1308], ["N", 0.3333, 0.5, 0.1308], ["N", 0.5, 0.8333, 0.1308], ["N", 0.5, 0.3333, 0.1308], ["N", 0.6667, 0.6667, 0.1308], ["N", 0.8333, 1.0, 0.1308], ["N", 0.6667, 0.1667, 0.1308], ["N", 0.8333, 0.5, 0.1308], ["N", 0.0, 0.8333, 0.1308], ["N", 1.0, 0.3333, 0.1308], ["Ga", 0.1667, 0.6667, 0.1747], ["Ga", 0.3333, 1.0, 0.1747], ["Ga", 0.1667, 0.1667, 0.1747], ["Ga", 0.3333, 0.5, 0.1747], ["Ga", 0.5, 0.8333, 0.1747], ["Ga", 0.5, 0.3333, 0.1747], ["Ga", 0.6667, 0.6667, 0.1747], ["Ga", 0.8333, 1.0, 0.1747], ["Ga", 0.6667, 0.1667, 0.1747], ["Ga", 0.8333, 0.5, 0.1747], ["Ga", 0.0, 0.8333, 0.1747], ["Ga", 1.0, 0.3333, 0.1747], ["N", 0.0, 0.5, 0.1891], ["N", 0.1667, 0.8333, 0.1891], ["N", 0.0, 0.0, 0.1891], ["N", 0.1667, 0.3333, 0.1891], ["N", 0.3333, 0.6667, 0.1891], ["N", 0.3333, 0.1667, 0.1891], ["N", 0.5, 0.5, 0.1891], ["N", 0.6667, 0.8333, 0.1891], ["N", 0.5, 0.0, 0.1891], ["N", 0.6667, 0.3333, 0.1891], ["N", 0.8333, 0.6667, 0.1891], ["N", 0.8333, 0.1667, 0.1891], ["Ga", 0.0, 0.5, 0.2329], ["Ga", 0.1667, 0.8333, 0.2329], ["Ga", 0.0, 0.0, 0.2329], ["Ga", 0.1667, 0.3333, 0.2329], ["Ga", 0.3333, 0.6667, 0.2329], ["Ga", 0.3333, 0.1667, 0.2329], ["Ga", 0.5, 0.5, 0.2329], ["Ga", 0.6667, 0.8333, 0.2329], ["Ga", 0.5, 0.0, 0.2329], ["Ga", 0.6667, 0.3333, 0.2329], ["Ga", 0.8333, 0.6667, 0.2329], ["Ga", 0.8333, 0.1667, 0.2329], ["N", 0.1667, 0.6667, 0.2473], ["N", 0.3333, 1.0, 0.2473], ["N", 0.1667, 0.1667, 0.2473], ["N", 0.3333, 0.5, 0.2473], ["N", 0.5, 0.8333, 0.2473], ["N", 0.5, 0.3333, 0.2473], ["N", 0.6667, 0.6667, 0.2473], ["N", 0.8333, 1.0, 0.2473], ["N", 0.6667, 0.1667, 0.2473], ["N", 0.8333, 0.5, 0.2473], ["N", 0.0, 0.8333, 0.2473], ["N", 1.0, 0.3333, 0.2473], ["H", 0.3333, 1.0, 0.2702], ["H", 0.1667, 0.1667, 0.2702], ["H", 0.3333, 0.5, 0.2702], ["H", 0.5, 0.8333, 0.2702], ["H", 0.6667, 0.6667, 0.2702], ["H", 0.6667, 0.1667, 0.2702], ["H", 0.8333, 0.5, 0.2702], ["H", 0.0, 0.8333, 0.2702], ["H", 1.0, 0.3333, 0.2702], ["Zr", 0.98, 0.6355, 0.6926], ["O", 0.4275, 0.849, 0.7205], ["O", 0.1464, 0.8555, 0.9579], ["O", 0.5099, 0.1676, 0.8568], ["Zr", 0.5166, 0.2935, 0.7016], ["O", 0.6173, 0.7942, 0.7892], ["O", 0.6749, 0.6062, 0.8917], ["O", 0.0487, 0.8339, 0.9031], ["O", 0.5242, 0.4914, 0.9552], ["O", 0.2335, 0.9171, 0.7714], ["O", 0.1426, 0.3452, 0.9575], ["Be", 0.6339, 0.1346, 0.6809], ["O", 0.2176, 0.6713, 0.8513], ["O", 0.0377, 0.5367, 0.9591], ["Zr", 0.988, 0.6602, 0.9329], ["O", 0.4718, 0.3297, 0.9034], ["Be", 0.6772, 0.1384, 0.7452], ["O", 0.3401, 0.1969, 0.6714], ["Zr", 0.75, 0.4369, 0.7608], ["O", 0.5153, 0.9649, 0.96], ["O", 0.1249, 0.7837, 0.668], ["O", 0.3478, 0.4826, 0.7885], ["O", 0.9825, 0.6955, 0.8535], ["Be", 0.4517, 0.1777, 0.8913], ["O", 0.7405, 0.8432, 0.7249], ["Zr", 0.6733, 0.7015, 0.9316], ["O", 0.5295, 0.4489, 0.8468], ["O", 0.5061, 0.643, 0.7262], ["O", 0.9442, 0.9693, 0.8442], ["O", 0.6233, 0.3044, 0.9583], ["Zr", 0.0859, 0.5604, 0.7502], ["O", 0.175, 0.5012, 0.7176], ["Zr", 0.5243, 0.2891, 0.8246], ["O", 0.5986, 0.1572, 0.7149], ["Zr", 0.5866, 0.8537, 0.7472], ["Zr", 0.8512, 0.2831, 0.8121], ["O", 0.3388, 0.1861, 0.9558], ["O", 0.1886, 0.3598, 0.6708], ["O", 0.8878, 0.1072, 0.7962], ["Zr", 0.1415, 0.0611, 0.8164], ["O", 0.8124, 0.627, 0.6685], ["O", 0.9036, 0.4756, 0.7273], ["O", 0.3259, 0.3392, 0.7212], ["Zr", 0.2139, 0.5279, 0.8158], ["O", 0.5708, 0.4555, 0.7842], ["O", 0.3701, 0.6929, 0.6703], ["Zr", 0.6445, 0.0852, 0.8712], ["O", 0.0005, 0.8697, 0.7907], ["O", 0.1494, 0.1838, 0.776], ["O", 0.6337, 0.2776, 0.6678], ["Zr", 0.1676, 0.1618, 0.6984], ["O", 0.1155, 0.3744, 0.847], ["Be", 0.5031, 0.8103, 0.9492], ["O", 0.8458, 0.195, 0.9634], ["O", 0.4133, 0.6189, 0.8372], ["Zr", 0.1718, 0.0266, 0.9321], ["O", 0.8836, 0.5174, 0.9023], ["Zr", 0.0568, 0.8799, 0.7456], ["Zr", 0.8401, 0.0154, 0.6963], ["Zr", 0.3591, 0.3205, 0.7669], ["O", 0.1955, 0.9222, 0.834], ["O", 0.0075, 0.2376, 0.7095], ["O", 0.7126, 0.8301, 0.6698], ["O", 0.6401, 0.8139, 0.964], ["Zr", 0.2032, 0.5279, 0.9336], ["O", 0.2971, 0.043, 0.8973], ["Zr", 0.9963, 0.4842, 0.8715], ["O", 0.0062, 0.4721, 0.6715], ["O", 0.6526, 0.4749, 0.7224], ["O", 0.7286, 0.7285, 0.8336], ["O", 0.1231, 0.7371, 0.7282], ["Zr", 0.2104, 0.3203, 0.8785], ["O", 0.7841, 0.2694, 0.7649], ["Zr", 0.2125, 0.8478, 0.8753], ["O", 0.0114, 0.0404, 0.9579], ["Zr", 0.7579, 0.9335, 0.8227], ["O", 0.8315, 0.6743, 0.9568], ["O", 0.238, 0.2096, 0.8474], ["O", 0.0089, 0.0397, 0.669], ["O", 0.8267, 0.8591, 0.9086], ["O", 0.7638, 0.0621, 0.7359], ["Be", 0.5606, 0.4582, 0.8824], ["O", 0.2264, 0.0289, 0.7189], ["Be", 0.0678, 0.3853, 0.6909], ["O", 0.4981, 0.9843, 0.669], ["Be", 0.4883, 0.3376, 0.9412], ["O", 0.3558, 0.1841, 0.7992], ["O", 0.4213, 0.9041, 0.8776], ["Zr", 0.0654, 0.7262, 0.8105], ["O", 0.5502, 0.0103, 0.765], ["Zr", 0.3852, 0.9988, 0.7424], ["O", 0.5245, 0.7618, 0.9163], ["O", 0.1139, 0.1534, 0.9064], ["Be", 0.4241, 0.8419, 0.6855], ["Zr", 0.9786, 0.1902, 0.7567], ["O", 0.8927, 0.733, 0.7201], ["O", 0.0031, 0.0336, 0.7303], ["Zr", 0.9649, 0.1731, 0.9307], ["Zr", 0.3541, 0.5318, 0.6976], ["O", 0.0538, 0.3824, 0.7787], ["O", 0.7745, 0.1256, 0.6702], ["O", 0.9958, 0.4969, 0.824], ["O", 0.3504, 0.6798, 0.9606], ["O", 0.3211, 0.5183, 0.8969], ["Zr", 0.6964, 0.668, 0.7011], ["O", 0.8279, 0.2936, 0.8595], ["O", 0.927, 0.6008, 0.7769], ["O", 0.464, 0.2244, 0.7458], ["O", 0.1615, 0.661, 0.9068], ["O", 0.512, 0.5105, 0.6731], ["Zr", 0.5515, 0.5964, 0.8115], ["Zr", 0.434, 0.7312, 0.8758], ["O", 0.7139, 0.3564, 0.8071], ["O", 0.5686, 0.1542, 0.9064], ["O", 0.2001, 0.6696, 0.788], ["O", 0.0488, 0.3589, 0.9043], ["Zr", 0.6577, 0.1503, 0.9429], ["Zr", 0.8601, 0.782, 0.8714], ["O", 0.6925, 0.0858, 0.8264], ["O", 0.7746, 0.1095, 0.9093], ["O", 0.6366, 0.8873, 0.8608]]}, "structure_after_r2scan": {"lattice_angstrom": [[9.567, 5.524, 0.0], [-9.567, 5.524, 0.0], [0.0, 0.0, 44.597]], "sites_fractional": [["Ga", 0.0046, 0.4922, 0.6298], ["Ga", 0.1633, 0.8273, 0.6287], ["Ga", 0.0021, 0.0018, 0.628], ["Ga", 0.1701, 0.333, 0.6292], ["Ga", 0.3387, 0.6698, 0.6289], ["Ga", 0.3368, 0.1676, 0.6302], ["Ga", 0.5041, 0.4997, 0.6299], ["Ga", 0.6729, 0.8308, 0.6293], ["Ga", 0.4994, 0.996, 0.6285], ["Ga", 0.6669, 0.3285, 0.6287], ["Ga", 0.8329, 0.6613, 0.6276], ["Ga", 0.8261, 0.1598, 0.6298], ["N", 0.1691, 0.6618, 0.6146], ["N", 0.3314, 0.9976, 0.6157], ["N", 0.1714, 0.1678, 0.6148], ["N", 0.3372, 0.5009, 0.6155], ["N", 0.5062, 0.8326, 0.6146], ["N", 0.5021, 0.3337, 0.6151], ["N", 0.6673, 0.6631, 0.6142], ["N", 0.8346, 0.9994, 0.6145], ["N", 0.6646, 0.1625, 0.6137], ["N", 0.8373, 0.4942, 0.615], ["N", 0.9981, 0.8326, 0.6146], ["N", 0.9985, 0.3241, 0.6155], ["Ga", 0.167, 0.6657, 0.571], ["Ga", 0.3331, 0.0001, 0.5714], ["Ga", 0.1677, 0.1672, 0.5711], ["Ga", 0.3342, 0.5004, 0.5714], ["Ga", 0.5012, 0.8334, 0.571], ["Ga", 0.5002, 0.3337, 0.5713], ["Ga", 0.6663, 0.6662, 0.5708], ["Ga", 0.8332, 0.0002, 0.571], ["Ga", 0.6667, 0.1662, 0.5707], ["Ga", 0.834, 0.4988, 0.5712], ["Ga", 0.9997, 0.8335, 0.5709], ["Ga", 0.9994, 0.3317, 0.5714], ["N", 0.0, 0.5, 0.5566], ["N", 0.1667, 0.8333, 0.5566], ["N", 0.0, 0.0, 0.5566], ["N", 0.1667, 0.3333, 0.5566], ["N", 0.3333, 0.6667, 0.5566], ["N", 0.3333, 0.1667, 0.5566], ["N", 0.5, 0.5, 0.5566], ["N", 0.6667, 0.8333, 0.5566], ["N", 0.5, 0.0, 0.5566], ["N", 0.6667, 0.3333, 0.5566], ["N", 0.8333, 0.6667, 0.5566], ["N", 0.8333, 0.1667, 0.5566], ["Ga", 0.0, 0.5, 0.5127], ["Ga", 0.1667, 0.8333, 0.5127], ["Ga", 0.0, 0.0, 0.5127], ["Ga", 0.1667, 0.3333, 0.5127], ["Ga", 0.3333, 0.6667, 0.5127], ["Ga", 0.3333, 0.1667, 0.5127], ["Ga", 0.5, 0.5, 0.5127], ["Ga", 0.6667, 0.8333, 0.5127], ["Ga", 0.5, 0.0, 0.5127], ["Ga", 0.6667, 0.3333, 0.5127], ["Ga", 0.8333, 0.6667, 0.5127], ["Ga", 0.8333, 0.1667, 0.5127], ["N", 0.1667, 0.6667, 0.4983], ["N", 0.3333, 1.0, 0.4983], ["N", 0.1667, 0.1667, 0.4983], ["N", 0.3333, 0.5, 0.4983], ["N", 0.5, 0.8333, 0.4983], ["N", 0.5, 0.3333, 0.4983], ["N", 0.6667, 0.6667, 0.4983], ["N", 0.8333, 1.0, 0.4983], ["N", 0.6667, 0.1667, 0.4983], ["N", 0.8333, 0.5, 0.4983], ["N", 0.0, 0.8333, 0.4983], ["N", 1.0, 0.3333, 0.4983], ["Ga", 0.1667, 0.6667, 0.4544], ["Ga", 0.3333, 1.0, 0.4544], ["Ga", 0.1667, 0.1667, 0.4544], ["Ga", 0.3333, 0.5, 0.4544], ["Ga", 0.5, 0.8333, 0.4544], ["Ga", 0.5, 0.3333, 0.4544], ["Ga", 0.6667, 0.6667, 0.4544], ["Ga", 0.8333, 1.0, 0.4544], ["Ga", 0.6667, 0.1667, 0.4544], ["Ga", 0.8333, 0.5, 0.4544], ["Ga", 0.0, 0.8333, 0.4544], ["Ga", 1.0, 0.3333, 0.4544], ["N", 0.0, 0.5, 0.4401], ["N", 0.1667, 0.8333, 0.4401], ["N", 0.0, 0.0, 0.4401], ["N", 0.1667, 0.3333, 0.4401], ["N", 0.3333, 0.6667, 0.4401], ["N", 0.3333, 0.1667, 0.4401], ["N", 0.5, 0.5, 0.4401], ["N", 0.6667, 0.8333, 0.4401], ["N", 0.5, 0.0, 0.4401], ["N", 0.6667, 0.3333, 0.4401], ["N", 0.8333, 0.6667, 0.4401], ["N", 0.8333, 0.1667, 0.4401], ["Ga", 0.0, 0.5, 0.3962], ["Ga", 0.1667, 0.8333, 0.3962], ["Ga", 0.0, 0.0, 0.3962], ["Ga", 0.1667, 0.3333, 0.3962], ["Ga", 0.3333, 0.6667, 0.3962], ["Ga", 0.3333, 0.1667, 0.3962], ["Ga", 0.5, 0.5, 0.3962], ["Ga", 0.6667, 0.8333, 0.3962], ["Ga", 0.5, 0.0, 0.3962], ["Ga", 0.6667, 0.3333, 0.3962], ["Ga", 0.8333, 0.6667, 0.3962], ["Ga", 0.8333, 0.1667, 0.3962], ["N", 0.1667, 0.6667, 0.3818], ["N", 0.3333, 1.0, 0.3818], ["N", 0.1667, 0.1667, 0.3818], ["N", 0.3333, 0.5, 0.3818], ["N", 0.5, 0.8333, 0.3818], ["N", 0.5, 0.3333, 0.3818], ["N", 0.6667, 0.6667, 0.3818], ["N", 0.8333, 1.0, 0.3818], ["N", 0.6667, 0.1667, 0.3818], ["N", 0.8333, 0.5, 0.3818], ["N", 0.0, 0.8333, 0.3818], ["N", 1.0, 0.3333, 0.3818], ["H", 0.3333, 1.0, 0.359], ["H", 0.1667, 0.1667, 0.359], ["H", 0.3333, 0.5, 0.359], ["H", 0.5, 0.8333, 0.359], ["H", 0.6667, 0.6667, 0.359], ["H", 0.6667, 0.1667, 0.359], ["H", 0.8333, 0.5, 0.359], ["H", 0.0, 0.8333, 0.359], ["H", 1.0, 0.3333, 0.359], ["Ga", 0.0004, 0.5055, 0.9996], ["Ga", 0.1645, 0.8405, 0.9989], ["Ga", 0.9992, 0.0056, 0.9987], ["Ga", 0.1641, 0.3362, 0.9988], ["Ga", 0.3322, 0.6689, 0.0015], ["Ga", 0.3351, 0.1739, 0.9981], ["Ga", 0.5015, 0.502, 0.9972], ["Ga", 0.6642, 0.8342, 0.0037], ["Ga", 0.4954, 0.9936, 0.0014], ["Ga", 0.6607, 0.3351, 0.9996], ["Ga", 0.8301, 0.6695, 0.9995], ["Ga", 0.835, 0.1725, 0.004], ["N", 0.166, 0.6738, 0.0141], ["N", 0.3329, 0.0049, 0.0131], ["N", 0.1672, 0.171, 0.0135], ["N", 0.3339, 0.5007, 0.0131], ["N", 0.4963, 0.8324, 0.0169], ["N", 0.4976, 0.3366, 0.0144], ["N", 0.6646, 0.6653, 0.0149], ["N", 0.8338, 0.0032, 0.015], ["N", 0.662, 0.1669, 0.0143], ["N", 0.8309, 0.501, 0.0132], ["N", 0.9969, 0.8376, 0.0138], ["N", 0.0022, 0.3414, 0.0153], ["Ga", 0.1666, 0.668, 0.0579], ["Ga", 0.3329, 0.0009, 0.0576], ["Ga", 0.1671, 0.1675, 0.0574], ["Ga", 0.3341, 0.4996, 0.0574], ["Ga", 0.4991, 0.8331, 0.0595], ["Ga", 0.4992, 0.3339, 0.0578], ["Ga", 0.666, 0.6649, 0.0582], ["Ga", 0.8344, 0.0001, 0.0587], ["Ga", 0.6653, 0.1668, 0.0583], ["Ga", 0.833, 0.5001, 0.0576], ["Ga", 0.9994, 0.834, 0.0577], ["Ga", 0.0017, 0.3356, 0.0586], ["N", 0.0, 0.5, 0.0726], ["N", 0.1667, 0.8333, 0.0726], ["N", 0.0, 0.0, 0.0726], ["N", 0.1667, 0.3333, 0.0726], ["N", 0.3333, 0.6667, 0.0726], ["N", 0.3333, 0.1667, 0.0726], ["N", 0.5, 0.5, 0.0726], ["N", 0.6667, 0.8333, 0.0726], ["N", 0.5, 0.0, 0.0726], ["N", 0.6667, 0.3333, 0.0726], ["N", 0.8333, 0.6667, 0.0726], ["N", 0.8333, 0.1667, 0.0726], ["Ga", 0.0, 0.5, 0.1165], ["Ga", 0.1667, 0.8333, 0.1165], ["Ga", 0.0, 0.0, 0.1165], ["Ga", 0.1667, 0.3333, 0.1165], ["Ga", 0.3333, 0.6667, 0.1165], ["Ga", 0.3333, 0.1667, 0.1165], ["Ga", 0.5, 0.5, 0.1165], ["Ga", 0.6667, 0.8333, 0.1165], ["Ga", 0.5, 0.0, 0.1165], ["Ga", 0.6667, 0.3333, 0.1165], ["Ga", 0.8333, 0.6667, 0.1165], ["Ga", 0.8333, 0.1667, 0.1165], ["N", 0.1667, 0.6667, 0.1308], ["N", 0.3333, 1.0, 0.1308], ["N", 0.1667, 0.1667, 0.1308], ["N", 0.3333, 0.5, 0.1308], ["N", 0.5, 0.8333, 0.1308], ["N", 0.5, 0.3333, 0.1308], ["N", 0.6667, 0.6667, 0.1308], ["N", 0.8333, 1.0, 0.1308], ["N", 0.6667, 0.1667, 0.1308], ["N", 0.8333, 0.5, 0.1308], ["N", 0.0, 0.8333, 0.1308], ["N", 1.0, 0.3333, 0.1308], ["Ga", 0.1667, 0.6667, 0.1747], ["Ga", 0.3333, 1.0, 0.1747], ["Ga", 0.1667, 0.1667, 0.1747], ["Ga", 0.3333, 0.5, 0.1747], ["Ga", 0.5, 0.8333, 0.1747], ["Ga", 0.5, 0.3333, 0.1747], ["Ga", 0.6667, 0.6667, 0.1747], ["Ga", 0.8333, 1.0, 0.1747], ["Ga", 0.6667, 0.1667, 0.1747], ["Ga", 0.8333, 0.5, 0.1747], ["Ga", 0.0, 0.8333, 0.1747], ["Ga", 1.0, 0.3333, 0.1747], ["N", 0.0, 0.5, 0.1891], ["N", 0.1667, 0.8333, 0.1891], ["N", 0.0, 0.0, 0.1891], ["N", 0.1667, 0.3333, 0.1891], ["N", 0.3333, 0.6667, 0.1891], ["N", 0.3333, 0.1667, 0.1891], ["N", 0.5, 0.5, 0.1891], ["N", 0.6667, 0.8333, 0.1891], ["N", 0.5, 0.0, 0.1891], ["N", 0.6667, 0.3333, 0.1891], ["N", 0.8333, 0.6667, 0.1891], ["N", 0.8333, 0.1667, 0.1891], ["Ga", 0.0, 0.5, 0.2329], ["Ga", 0.1667, 0.8333, 0.2329], ["Ga", 0.0, 0.0, 0.2329], ["Ga", 0.1667, 0.3333, 0.2329], ["Ga", 0.3333, 0.6667, 0.2329], ["Ga", 0.3333, 0.1667, 0.2329], ["Ga", 0.5, 0.5, 0.2329], ["Ga", 0.6667, 0.8333, 0.2329], ["Ga", 0.5, 0.0, 0.2329], ["Ga", 0.6667, 0.3333, 0.2329], ["Ga", 0.8333, 0.6667, 0.2329], ["Ga", 0.8333, 0.1667, 0.2329], ["N", 0.1667, 0.6667, 0.2473], ["N", 0.3333, 1.0, 0.2473], ["N", 0.1667, 0.1667, 0.2473], ["N", 0.3333, 0.5, 0.2473], ["N", 0.5, 0.8333, 0.2473], ["N", 0.5, 0.3333, 0.2473], ["N", 0.6667, 0.6667, 0.2473], ["N", 0.8333, 1.0, 0.2473], ["N", 0.6667, 0.1667, 0.2473], ["N", 0.8333, 0.5, 0.2473], ["N", 0.0, 0.8333, 0.2473], ["N", 1.0, 0.3333, 0.2473], ["H", 0.3333, 1.0, 0.2702], ["H", 0.1667, 0.1667, 0.2702], ["H", 0.3333, 0.5, 0.2702], ["H", 0.5, 0.8333, 0.2702], ["H", 0.6667, 0.6667, 0.2702], ["H", 0.6667, 0.1667, 0.2702], ["H", 0.8333, 0.5, 0.2702], ["H", 0.0, 0.8333, 0.2702], ["H", 1.0, 0.3333, 0.2702], ["Zr", 0.9803, 0.6312, 0.6915], ["O", 0.4321, 0.8521, 0.7213], ["O", 0.1459, 0.8661, 0.9579], ["O", 0.514, 0.1638, 0.8543], ["Zr", 0.5143, 0.2886, 0.7025], ["O", 0.6208, 0.7919, 0.7902], ["O", 0.6408, 0.6114, 0.8904], ["O", 0.0691, 0.8577, 0.9024], ["O", 0.5247, 0.4929, 0.9558], ["O", 0.2325, 0.9081, 0.7714], ["O", 0.1368, 0.3495, 0.958], ["Be", 0.6363, 0.1349, 0.6818], ["O", 0.2352, 0.6958, 0.8499], ["O", 0.0249, 0.5437, 0.9582], ["Zr", 0.9927, 0.6859, 0.933], ["O", 0.4824, 0.3358, 0.904], ["Be", 0.6826, 0.1356, 0.7466], ["O", 0.3385, 0.1941, 0.6716], ["Zr", 0.7626, 0.4417, 0.7595], ["O", 0.5088, 0.9655, 0.9597], ["O", 0.1228, 0.7822, 0.6676], ["O", 0.3525, 0.492, 0.788], ["O", 0.0063, 0.7203, 0.8512], ["Be", 0.4631, 0.1907, 0.8908], ["O", 0.7383, 0.8364, 0.725], ["Zr", 0.663, 0.6972, 0.9318], ["O", 0.5308, 0.4392, 0.8463], ["O", 0.503, 0.6385, 0.7267], ["O", 0.9445, 0.9566, 0.8463], ["O", 0.6236, 0.3033, 0.9586], ["Zr", 0.0936, 0.5636, 0.7497], ["O", 0.1767, 0.4966, 0.7178], ["Zr", 0.5324, 0.2897, 0.8223], ["O", 0.6035, 0.158, 0.7163], ["Zr", 0.5875, 0.8477, 0.7483], ["Zr", 0.8752, 0.313, 0.815], ["O", 0.3418, 0.1927, 0.9559], ["O", 0.1878, 0.3579, 0.671], ["O", 0.9194, 0.0791, 0.7954], ["Zr", 0.1241, 0.0752, 0.8135], ["O", 0.8113, 0.6224, 0.6681], ["O", 0.9073, 0.47, 0.7269], ["O", 0.3371, 0.3401, 0.7197], ["Zr", 0.2191, 0.5386, 0.8154], ["O", 0.5764, 0.4608, 0.7844], ["O", 0.3703, 0.6943, 0.6709], ["Zr", 0.6411, 0.0807, 0.8707], ["O", 0.0044, 0.8749, 0.7885], ["O", 0.1579, 0.2007, 0.7712], ["O", 0.6335, 0.2764, 0.6686], ["Zr", 0.1675, 0.161, 0.6995], ["O", 0.0865, 0.3898, 0.8463], ["Be", 0.4957, 0.8093, 0.949], ["O", 0.839, 0.1925, 0.963], ["O", 0.4059, 0.6022, 0.8394], ["Zr", 0.1774, 0.0414, 0.9303], ["O", 0.8732, 0.588, 0.8968], ["Zr", 0.0563, 0.8769, 0.7438], ["Zr", 0.8405, 0.01, 0.6966], ["Zr", 0.3655, 0.3318, 0.7663], ["O", 0.2034, 0.9477, 0.832], ["O", 0.0088, 0.2347, 0.7102], ["O", 0.7147, 0.8282, 0.6698], ["O", 0.6326, 0.8133, 0.9639], ["Zr", 0.1866, 0.5267, 0.9332], ["O", 0.3088, 0.0637, 0.896], ["Zr", 0.9925, 0.5288, 0.8682], ["O", 0.0089, 0.4706, 0.6713], ["O", 0.6536, 0.4715, 0.7225], ["O", 0.7309, 0.7213, 0.8345], ["O", 0.1247, 0.7329, 0.7266], ["Zr", 0.1823, 0.3303, 0.8773], ["O", 0.8056, 0.2631, 0.7656], ["Zr", 0.2249, 0.8761, 0.872], ["O", 0.0137, 0.0449, 0.9577], ["Zr", 0.7732, 0.9296, 0.824], ["O", 0.8284, 0.6762, 0.9577], ["O", 0.1989, 0.2259, 0.8434], ["O", 0.0112, 0.0401, 0.6692], ["O", 0.8295, 0.8459, 0.9102], ["O", 0.7612, 0.0537, 0.7365], ["Be", 0.5509, 0.4583, 0.8817], ["O", 0.2305, 0.0286, 0.7196], ["Be", 0.0698, 0.3824, 0.6911], ["O", 0.4988, 0.9854, 0.6698], ["Be", 0.491, 0.341, 0.9412], ["O", 0.3504, 0.1984, 0.8007], ["O", 0.4267, 0.9123, 0.8792], ["Zr", 0.0888, 0.7531, 0.8067], ["O", 0.5538, 0.0108, 0.7669], ["Zr", 0.392, 0.0017, 0.7438], ["O", 0.52, 0.766, 0.9163], ["O", 0.1142, 0.1627, 0.9058], ["Be", 0.4254, 0.8432, 0.6863], ["Zr", 0.9706, 0.1925, 0.7573], ["O", 0.8925, 0.7283, 0.7191], ["O", 0.9994, 0.0257, 0.7292], ["Zr", 0.9592, 0.1708, 0.9306], ["Zr", 0.3564, 0.5307, 0.697], ["O", 0.058, 0.3881, 0.7815], ["O", 0.7754, 0.1242, 0.6708], ["O", 0.0084, 0.5326, 0.8214], ["O", 0.3412, 0.6783, 0.9599], ["O", 0.3064, 0.521, 0.897], ["Zr", 0.696, 0.6638, 0.7008], ["O", 0.8255, 0.3447, 0.8589], ["O", 0.9367, 0.6112, 0.7744], ["O", 0.4661, 0.2231, 0.7475], ["O", 0.1385, 0.6519, 0.9054], ["O", 0.5135, 0.5129, 0.6726], ["Zr", 0.5513, 0.5949, 0.8124], ["Zr", 0.4329, 0.733, 0.8754], ["O", 0.7227, 0.3592, 0.8039], ["O", 0.5807, 0.168, 0.905], ["O", 0.2159, 0.6765, 0.7857], ["O", 0.0354, 0.3539, 0.9054], ["Zr", 0.6532, 0.1484, 0.9422], ["Zr", 0.8539, 0.7592, 0.8734], ["O", 0.7556, 0.113, 0.8315], ["O", 0.7699, 0.1026, 0.9082], ["O", 0.6251, 0.8832, 0.8581]]}, "definitions": "The barrier for holes is the channel's valence edge less the insulator's, and that for electrons is the insulator's conduction edge less the channel's. By our own rule, the glass's valence edge passes over one filled level for every 20 anions, which in oxides usually puts it 0.2 to 0.7 eV under the highest, and with nitrogen can put it further. Its conduction edge passes over up to as many empty levels that are spread over fewer than ten atoms.", "run_times": ["r²SCAN and HSE06 on the channel's crystal (4 atoms): 11 s on 16 vCPUs (Intel Xeon).", "melt, quench and vibrations of the glass with PET-MAD, 6 runs (98 atoms): 1,507 to 1,770 s each on 4 vCPUs (AMD EPYC).", "r²SCAN relaxation of the glass in the DFT code, 6 runs (98 atoms): 100 to 441 s each on 16 vCPUs (AMD EPYC, Intel Xeon).", "levels of the glass in the DFT code, once with HSE06 and twice with dielectric-dependent PBE0, 6 runs (98 atoms): 173 to 365 s each on 16 vCPUs (AMD EPYC, Intel Xeon).", "melt and quench of the insulator on the channel with PET-MAD, 10 runs (289 atoms): 825 to 2,373 s each on 16 vCPUs (AMD EPYC, Intel Xeon).", "r²SCAN relaxation of the stack in the DFT code, 10 runs (379 atoms): 349 to 1,138 s each on 16 vCPUs (AMD EPYC, Intel Xeon)."]}